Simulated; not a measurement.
{"formula": "CrV3O8", "space_group": "Cm", "property": "magnetocrystalline anisotropy and orbital moments", "method": {"name": "r²SCAN with spin–orbit coupling, by second variation with a local stand-in for r²SCAN's exchange–correlation kernel in the spins' response", "program": "dft", "known_error": "Our tests hardly cover such a crystal, and so don't give its error."}, "notes": ["Orbital moments are means over a site's atoms, within atomic spheres, in second variation, and positive where parallel to the atom's spin.", "The finest k-mesh has 2,304 points, with 84 empty bands and a smearing of 0.1 eV.", "The anisotropy is for 0 K, and includes the dipolar energy. We haven't tested the orbital moments against measurements.", "An element's sites are numbered as they come in the structure.", "The remaining notes are on the crystal's structure and ground state.", "In our tests on oxides, the gap in r²SCAN with a U missed measured ones by 0.5 eV on average, and was about as often too wide as too narrow.", "r²SCAN+U can choose the wrong magnetic order, or give one to a crystal that really has none."], "caution": "Some of these results are doubtful; see the notes after them.", "structure": {"cell": {"a": 11.92, "b": 3.757, "c": 6.352, "beta": 106.76}, "sites": [["Cr", "2a", 0, 0, 0], ["V", "2a", 0.1068, 0, 0.5846], ["V", "2a", 0.3041, 0, 0.0112], ["V", "2a", 0.4109, 0, 0.5981], ["O", "2a", 0.0682, 0, 0.3146], ["O", "2a", 0.157, 0, 0.9638], ["O", "2a", 0.2633, 0, 0.6785], ["O", "2a", 0.3503, 0, 0.3265], ["O", "2a", 0.4652, 0, 0.9557], ["O", "2a", 0.5754, 0, 0.62], ["O", "2a", 0.841, 0, 0.0206], ["O", "2a", 0.9512, 0, 0.6654]], "relaxed_in": "r²SCAN+U (U = 1 eV on Cr and 1 eV on V)", "starting_structure": "a calculated one from the Alexandria database"}, "values": {"anisotropy_constant_MJ_per_m3": 0.032, "anisotropy_energy_meV_per_magnetic_atom": 0.0068, "easy_axis": "b", "hard_axis": "[−0.47 0 1]", "direction_is_clear_of_the_known_error": false, "spin_magnetisation_T": 0.43, "orbital_moments_μB": {"spins along b": {"Cr": -0.028, "V1": -0.009, "V2": -0.013, "V3": -0.012}, "spins along [0.57 0 1]": {"Cr": -0.026, "V1": -0.014, "V2": -0.019, "V3": -0.022}}}, "ground_state": {"method": "r²SCAN+U", "program": "dft", "energy_above_hull_meV_per_atom": 28, "magnetic_order": "ferromagnetic"}, "notes_on_the_results": {"notes": ["These values may be far off, even in sign, since it is an insulator whose V has 0 of one spin's d orbitals, and none of the other's, over 80% full.", "Spin–orbit coupling is added to the collinear state by second variation. In r²SCAN the spin moments within atomic spheres are Cr 2.26, V1 0.47, V2 0.62, V3 0.70, O1 −0.08, O2 −0.09, O3 −0.07, O4 −0.10 μB. This calculation leaves out the U, so its moments and gap differ from the ground state's. The magnetic atoms are taken to be those of Cr, V1, V2 and V3.", "The easiest direction comes out as b. Spins along [0.57 0 1] cost 0.0068 meV per magnetic atom more, and along [−0.47 0 1], the hardest, 0.0133. The barrier between the first two is K = 0.0322 MJ/m³, to within about 0.0049 from the k-points and their smearing. K is less than semilocal functionals usually miss by in an insulator, so which direction is easier isn't settled.", "In meV per magnetic atom, the energy along [0.57 0 1] less that along b is made of +0.0002 from spin–orbit coupling in second variation and +0.0066 from the dipolar fields of every atom's moment, an anion's too (without a sample's shape). Half the change in each element's spin–orbit energy is Cr +0.0020, V +0.0004, O −0.0021. That splits what two elements cause together equally between them, and would add up to the first part if second order were exact.", "The anisotropy field 2|K|/M would be 0.189 T and the hardness 0.47, but no field, magnetic hardness or energy product is given as a value, since K's sign isn't settled.", "The elements' parts nearly cancel, so second variation may be far off a self-consistent result.", "The remaining notes are on the crystal's structure and ground state.", "Learned potentials relaxed some other structures of this formula and put them higher, and DFT didn't calculate them, so one may still be lower."]}, "run_times": {"this_property": ["r²SCAN single point with force-theorem magnetic anisotropy, 3 runs (12 atoms, spin-polarised): from 32 s (135 k-points) to 4.0 min (288 k-points, 2,304-point k-mesh for the non-self-consistent bands) on 16 vCPUs (AMD EPYC), summing to 6.3 min.", "pymatgen, Ewald sums of magnetic dipoles: 1 s on 4 vCPUs (Intel Xeon).", "Together these used 1.7 vCPU-hours."]}}